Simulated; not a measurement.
{"formula": "KCeAgSe3", "space_group": "P2_1/m", "property": "electric field gradients and quadrupole couplings", "method": {"name": "r²SCAN+rVV10", "program": "dft", "known_error": "In our tests on 74 crystals, 83 quadrupole couplings of various elements lay typically 10% from the measured ones, and within 25% four times in five, though small ones can be far off."}, "notes": ["The gradients are for atoms at rest. Vzz is the tensor's principal value of largest size. A coupling is the size of eQVzz/h, for the isotope's tabulated quadrupole moment Q (Stone, IAEA, INDC(NDS)-0833, 2021). A site's number counts its element's sites in the structure's order.", "Spin–orbit coupling is left out, which can move the gradients at and beside Ce. In our tests it moved some heavy elements' by next to nothing, and Bi's in Bi₂Se₃ by over half.", "The remaining notes are on the crystal's structure and ground state.", "r²SCAN leaves the 4f electron of trivalent Ce at the Fermi level, which can make an insulator a metal. A partly filled 4f shell has several states in r²SCAN, and a calculation can end in one that is up to 0.1 eV per atom above the lowest.", "r²SCAN+rVV10 puts Cu's and Ag's filled d levels too high, so such a compound's gap is typically 0.6 to 1.1 eV too narrow, and can close."], "caution": "Some of these results are doubtful; see the notes after them.", "structure": {"cell": {"a": 8.706, "b": 4.261, "c": 9.549, "beta": 105.8}, "sites": [["K", "2e", 0.2104, 0.25, 0.2531], ["Ag", "2e", 0.081, 0.25, 0.5907], ["Ce", "2e", 0.6847, 0.25, 0.1602], ["Se", "2e", 0.1084, 0.25, 0.8723], ["Se", "2e", 0.5434, 0.25, 0.8472], ["Se", "2e", 0.7554, 0.25, 0.4638]], "relaxed_in": "r²SCAN+rVV10", "starting_structure": "a calculated one from the Alexandria database"}, "values": {"sites": {"K": {"Vzz_1e21_V_per_m2": 0.29, "asymmetry": 0.86, "Vzz_axis": "at 62° to its shortest bond (to Se)", "isotope": "39K", "quadrupole_coupling_size_MHz": 0.426, "highest_NQR_line_MHz": 0.238}, "Ag": {"Vzz_1e21_V_per_m2": -1.55, "asymmetry": 0.85}, "Ce": {"Vzz_1e21_V_per_m2": null}, "Se1": {"Vzz_1e21_V_per_m2": 10.4, "asymmetry": 0.0}, "Se2": {"Vzz_1e21_V_per_m2": 0.7, "asymmetry": 0.4}, "Se3": {"Vzz_1e21_V_per_m2": -14.1, "asymmetry": 0.64}}}, "ground_state": {"method": "r²SCAN+rVV10", "program": "dft", "energy_above_hull_meV_per_atom": 22, "magnetic_order": "none"}, "notes_on_the_results": {"notes": ["In 10²¹ V/m², Vzz comes out as +7.12 (asymmetry 0.19) at Ce. That isn't given as a value, since the f shell may be partly filled, and this calculation can't be relied on for which of its orbitals are filled.", "Where the asymmetry is near 1, Vzz's sign and axis say little.", "The remaining notes are on the crystal's structure and ground state.", "Its Ce comes out tetravalent, with no moment, which is doubtful in a compound without N, O, F or Cl: in our tests Ce was trivalent in all 30 such compounds that had a gap and a measured structure, though most of their formulas ask for that. So the real crystal, if it exists, may have moments on Ce, and then a narrower gap or none, whatever the method's usual error."]}, "run_times": {"this_property": ["r²SCAN+rVV10 single point with electric field gradients (12 atoms, 120 k-points): 53 s on 16 vCPUs (Intel Xeon)."]}}